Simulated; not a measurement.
{"formula": "Cu2MgSnS4", "space_group": "I-42m", "property": "Raman spectrum", "method": {"name": "harmonic modes at Γ, from force constants, Born charges and Raman tensors by perturbation theory in r²SCAN, with Placzek's formula for a powder's areas at 532 nm and 300 K, off resonance", "program": "The DFT code, with our own scripts for the modes, their symmetries and their areas", "known_error": "In our tests on 40 insulators, half of 110 measured Raman lines were met within 1.4%, and nine in ten within 7%."}, "notes": ["Strongest means of largest area. Widths aren't calculated, and a narrow line may stand taller.", "Only a few kinds of bond are examined in naming a mode's motion, so it may also stretch others.", "Polar modes are given at their transverse frequencies, with only the Raman area that is scattered within about 15 cm⁻¹ of those. Their longitudinal and oblique waves scatter at other frequencies, and are left out of the lines, the total and the shares.", "The values leave out spin–orbit coupling.", "The remaining notes are on the crystal's structure and ground state.", "r²SCAN puts Cu's and Ag's filled d levels too high, so such a compound's gap is typically 0.6 to 1.1 eV too narrow, and can close."], "caution": "Some of these results are doubtful; see the notes after them.", "structure": {"cell": {"a": 5.523, "c": 10.813}, "sites": [["Cu", "4d", 0, 0.5, 0.25], ["Mg", "2a", 0, 0, 0], ["Sn", "2b", 0, 0, 0.5], ["S", "8i", 0.2484, 0.2484, 0.3641]], "relaxed_in": "r²SCAN", "starting_structure": "a calculated one, made by putting other elements into a structure from the Materials Project or the Crystallography Open Database and relaxing it with the learned potential PET-OMat"}, "values": {"lines_allowed_by_symmetry": 14, "strongest_line_cm-1": null, "strongest_line_percent_of_area": null, "strongest_line_efficiency_1e-9_per_cm_per_sr": null, "total_efficiency_1e-9_per_cm_per_sr": null, "lines": [{"frequency_cm-1": 76, "symmetry": "E", "area_percent_of_strongest": null, "kinetic_energy_and_motion": "Cu 46%, Sn 29%, S 18%"}, {"frequency_cm-1": 76, "symmetry": "B1", "area_percent_of_strongest": null, "kinetic_energy_and_motion": "Cu 92%"}, {"frequency_cm-1": 103, "symmetry": "E", "area_percent_of_strongest": null, "kinetic_energy_and_motion": "Cu 76%"}, {"frequency_cm-1": 113, "symmetry": "B2", "area_percent_of_strongest": null, "kinetic_energy_and_motion": "Sn 46%, S 22%, Mg 21%"}, {"frequency_cm-1": 150, "symmetry": "B2", "area_percent_of_strongest": null, "kinetic_energy_and_motion": "Cu 57%, S 25%, Mg 16%; stretches Cu–S"}, {"frequency_cm-1": 185, "symmetry": "E", "area_percent_of_strongest": null, "kinetic_energy_and_motion": "S 33%, Mg 24%, Cu 24%"}, {"frequency_cm-1": 235, "symmetry": "E", "area_percent_of_strongest": null, "kinetic_energy_and_motion": "S 75%, Cu 22%; stretches Cu–S"}, {"frequency_cm-1": 283, "symmetry": "B1", "area_percent_of_strongest": null, "kinetic_energy_and_motion": "S 92%; stretches Cu–S"}, {"frequency_cm-1": 284, "symmetry": "A1", "area_percent_of_strongest": null, "kinetic_energy_and_motion": "S 100%"}, {"frequency_cm-1": 316, "symmetry": "A1", "area_percent_of_strongest": null, "kinetic_energy_and_motion": "S 100%; stretches Sn–S"}, {"frequency_cm-1": 326, "symmetry": "E", "area_percent_of_strongest": null, "kinetic_energy_and_motion": "S 55%, Mg 39%"}, {"frequency_cm-1": 330, "symmetry": "B2", "area_percent_of_strongest": null, "kinetic_energy_and_motion": "S 61%, Sn 22%, Mg 17%; stretches Sn–S"}, {"frequency_cm-1": 337, "symmetry": "E", "area_percent_of_strongest": null, "kinetic_energy_and_motion": "S 73%, Mg 16%; stretches Sn–S"}, {"frequency_cm-1": 367, "symmetry": "B2", "area_percent_of_strongest": null, "kinetic_energy_and_motion": "S 59%, Mg 40%"}], "optical_modes_by_where_symmetry_allows_them": {"Raman": "2A1 + 2B1", "Raman and infrared": "4B2 + 6E", "neither Raman nor infrared": "A2"}, "mean_electronic_permittivity": 7.72}, "ground_state": {"method": "r²SCAN", "program": "dft", "energy_above_hull_meV_per_atom": 19, "magnetic_order": "none"}, "notes_on_the_results": {"notes": ["In r²SCAN the least direct gap is only 0.62 eV, under our limit of 0.7 eV, below which a response of third order depends strongly on the gap, and may not be converged. So the lines' areas are unsettled, and nothing that rests on them counts as a value.", "By the unsettled areas, the line of largest area, at 316 cm⁻¹ and of symmetry A1, has an efficiency of 42104 × 10⁻⁹ per cm and steradian, and 68% of the area of all the transverse lines. Together, they have 61707 × 10⁻⁹ per cm and steradian.", "In the vibration at 316 cm⁻¹, with the largest move of an atom taken as 0.1 Å, the first-order changes of length include +0.04 Å for Cu–S (2.31 Å long), −0.10 Å for Sn–S (2.43 Å long) and +0.02 Å for Mg–S (2.45 Å long).", "With a least direct gap of only 0.62 eV in r²SCAN, the Raman strengths are rough, and in our test a gap of 1.2 eV gave ZnO the wrong strongest line. They grow fast as a gap narrows, so any error in the gap shows in them, and a laser of 2.33 eV that is near the real gap, or above it, gives other strengths, by resonance.", "A separate calculation of its harmonic spectrum, by frozen waves, found no imaginary mode at its own wavevectors."]}, "run_times": {"this_property": ["r²SCAN DFPT Γ-point phonons, permittivity and Born charges with their ground state (8 atoms, 245 k-points, 980-point k-mesh for the density and further k-points of its own for the field's response): 80 s on 16 vCPUs (AMD EPYC).", "r²SCAN DFPT Raman tensors and χ⁽²⁾ with their ground state (8 atoms, 4×4×4 k-mesh, 14×14×14 k-mesh for the density and further k-points of its own for the field's response): 9.6 min on 16 vCPUs (AMD EPYC).", "Together these used 2.9 vCPU-hours."]}}